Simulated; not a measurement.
{"formula": "Ta6Mo5Sn", "space_group": "Immm", "property": "electric field gradients and quadrupole couplings", "method": {"name": "r²SCAN", "program": "dft", "known_error": "In our tests on 74 crystals, 83 quadrupole couplings of various elements lay typically 10% from the measured ones, and within 25% four times in five, though small ones can be far off."}, "notes": ["Spin–orbit coupling is left out, which can move the gradients at and beside Ta and Sn. In our tests it moved some heavy elements' by next to nothing, and Bi's in Bi₂Se₃ by over half.", "The remaining notes are on the crystal's structure and ground state.", "r²SCAN puts grey tin, the reference for Sn, about 0.1 eV per atom too far below white tin, the metal (against the real difference in Mehl et al., arXiv:2010.07168). So a metal's formation energy can be about 0.1 eV too high for each Sn atom, as our fit to measured intermetallics also finds, with a wide scatter. That changes its energy above the hull only where elemental Sn is a competing phase."], "caution": "Some of these results are doubtful; see the notes after them.", "values": {"sites": null}, "structure": {"cell": {"a": 4.577, "b": 6.534, "c": 13.733}, "sites": [["Ta", "4g", 0, 0.2321, 0], ["Ta", "8l", 0, 0.2567, 0.3286], ["Mo", "2b", 0, 0.5, 0.5], ["Mo", "4i", 0, 0, 0.1687], ["Mo", "4j", 0.5, 0, 0.3396], ["Sn", "2c", 0.5, 0.5, 0]], "relaxed_in": "r²SCAN", "starting_structure": "a calculated one from the Alexandria database"}, "ground_state": {"method": "r²SCAN", "program": "dft", "energy_above_hull_meV_per_atom": 22, "magnetic_order": "none"}, "notes_on_the_results": {"notes": ["The gradients are for atoms at rest. Vzz is the tensor's principal value of largest size, in 10²¹ V/m², and η its asymmetry. C_Q is the size of eQVzz/h, for ⁹⁵Mo, which has spin 5/2 and Q = −22 mb (Stone, IAEA, INDC(NDS)-0833, 2021). A site's number counts its element's sites in the structure's order. None is given as a value, since a gradient at Mo didn't settle.", "At Mo1, Vzz = +11.4 along b and η = 0.19, so ⁹⁵Mo has C_Q = 6.07 MHz and its highest NQR line at 1.81 MHz.", "The gradient at Mo2 didn't settle, since its Vzz of about −0.17 changes by 0.06 on a coarser mesh of k-points.", "At Mo3, Vzz = −4.32 along b and η = 0.50, so ⁹⁵Mo has C_Q = 2.30 MHz and its highest NQR line at 0.661 MHz.", "By Löwdin's projections, Mo1's d orbitals hold 5.43 electrons, and dxy + dx²−y² − (dxz + dyz)/2 − dz² is +0.14, with z along the axis of Vzz; Mo3's d orbitals hold 5.43 electrons, and dxy + dx²−y² − (dxz + dyz)/2 − dz² is −0.04, with z along the axis of Vzz. These counts move charge from anions to cations, so they compare only between sites with like neighbours, and to about 0.03 electron. A positive imbalance makes Vzz more positive, but uneven p orbitals, which aren't counted, often outweigh it.", "Vzz at other sites: Ta1 +11.5, Ta2 +11.7, Sn +2.99.", "At another element's site that isn't called unsure, a coarser mesh of k-points may change the gradient by up to a quarter, or by 0.04 × 10²¹ V/m² where it is small."]}, "run_times": {"this_property": ["r²SCAN single point with electric field gradients, 2 runs (12 atoms): 14 s (480 k-points) and 16 s (960 k-points) on 16 vCPUs (AMD EPYC).", "r²SCAN single point (12 atoms, 480 k-points): 16 s on 16 vCPUs (AMD EPYC).", "Together these used 12 vCPU-minutes."]}}